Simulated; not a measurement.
{"formula": "Ca3HfZr2N6", "space_group": "C2/m", "property": "point defect", "of": {"defect": "N vacancy", "site": ["N", "4i", 0.1744, 0, 0.0638]}, "method": {"name": "HSE06 supercell at one k-point, with the atoms held where r²SCAN left them after a search in PBEsol, and corrected for its size", "program": "VASP 6.6.1, with our DFT code for the band gap and the permittivities, our DFT code for the step to the valence-band top, and pydefect 0.10.1 for the correction", "known_error": "Seven anion vacancies' levels were 0.5 eV from measured ones on average. Any check of this hybrid's levels against measurement, here or in the notes, used r²SCAN's step from the supercell's highest filled level to the valence-band top. None was repeated with the hybrid's own step, which is used here. That step is calculated in our DFT code, and is taken to be the same in VASP."}, "caution": "Some of these results are doubtful; see the notes after them.", "values": {"host_band_gap_eV": 1.41, "stable_charges": [3, 2, 1, 0], "further_charges_may_be_stable": true, "transition_levels": [{"charges": "+3/+2", "above_valence_band_eV": 0.3, "below_conduction_band_eV": 1.11}, {"charges": "+2/+1", "above_valence_band_eV": null, "below_conduction_band_eV": null}, {"charges": "+1/0", "above_valence_band_eV": null, "below_conduction_band_eV": null}]}, "structure": {"cell": {"a": 14.691, "b": 3.3, "c": 6.767, "beta": 105.31}, "sites": [["Ca", "2a", 0, 0, 0], ["Ca", "4i", 0.3335, 0, 0.6664], ["Hf", "2c", 0, 0, 0.5], ["Zr", "4i", 0.3337, 0, 0.1672], ["N", "4i", 0.1578, 0, 0.6016], ["N", "4i", 0.1744, 0, 0.0638], ["N", "4i", 0.4927, 0, 0.2718]], "relaxed_in": "r²SCAN", "starting_structure": "a calculated one from the Alexandria database"}, "ground_state": {"method": "r²SCAN", "program": "our DFT code", "energy_above_hull_meV_per_atom": 1, "magnetic_order": "none"}, "notes_on_the_results": {"notes": ["Charges from +3 to +1 were calculated, in a supercell of 72 atoms whose images lie 9.9 Å apart. There, at one mean-value k-point, away from Γ, VASP relaxed seven defect structures with PBEsol, and then, with r²SCAN, the best at each charge that the defect held. A relaxation stops, often at its first step in the second functional, once it is predicted to gain under 4 meV more in the first or 8 meV in the second, and that gain is counted. One that runs out of steps may have up to 50 meV left. The size correction (after Kumagai and Oba) uses a static permittivity of 29 to 93 by axis. Of three sites it is on the one that is lowest at a charge of +3, by 0.01 and 0.02 eV in PBEsol. Its other charges were started only there, and on another site its levels may differ.", "VASP then ran HSE06 on three of the defect's structures and on the perfect cell, with the atoms held. Those are the states that were stable in r²SCAN or might become so, and the hybrid hasn't tested any other charge. The valence-band top is the perfect cell's highest level, moved by HSE06's own step from its k-point to the true top, and the gap of 1.4 eV is HSE06's by our DFT code. These values leave out spin–orbit coupling, which narrows the ground state's gap by 0.02 eV. The step from the perfect cell's highest filled level to the valence-band top is 0.44 eV, by two HSE06 runs in our DFT code on r²SCAN's structures: the perfect supercell at its one k-point, and the crystal's own cell on a k-mesh. Having only one k-point shifts that level, usually downwards through the exact exchange, and counting the step from it cancels that error.", "A carrier that is widely spread in r²SCAN isn't shown to be localised in the hybrid. In so small a cell its exchange with itself and the size correction then make its level too deep, so that isn't settled.", "As the Fermi level rises through the gap, the defect's charge goes from +3 to +2, then +1, then 0. (+3/+2) lies 0.30 eV above the valence-band top and 1.11 eV below the conduction-band bottom. (+2/+1) isn't settled, and came out 1.33 eV above the valence-band top and 0.08 eV below the conduction-band bottom. (+1/0) is shallow: no supercell had that charge, and a hydrogen-like model with a calculated band mass of 0.31 free-electron masses binds it by under 0.01 eV. No negative state was found to be stable in the gap.", "Counting from the valence-band top, the study from r²SCAN's energies, in the same gap, has (+3/+2) at 0.38 eV; (+2/+1) not settled; (+1/0) not settled. Not all of that study's levels are settled.", "At a charge of +3, its 3 nearest Zr (at first 2.26 Å away) move about 0.2 Å outwards, and its 3 nearest Ca (at first 2.49 Å away) move about 0.15 Å outwards. At a charge of +2, with one unpaired electron and 68% of the atoms' spin on three Zr and three Ca, its 3 nearest Zr (at first 2.26 Å away) move about 0.15 Å outwards, and its 3 nearest Ca (at first 2.49 Å away) move about 0.1 Å outwards. At a charge of +1, its 3 nearest Zr (at first 2.26 Å away) move about 0.15 Å outwards, and its 3 nearest Ca (at first 2.49 Å away) move about 0.05 Å outwards.", "No run was made at a charge of 0, so a deeper state there isn't ruled out. No run was made at a negative charge, since the search stops where PBEsol shows no level of the defect's own for more electrons, so such a state isn't ruled out. No search was made for a distortion that traps its electron on the host's atoms, and one so light is taken to stay free.", "The remaining notes are on the crystal's structure and ground state.", "At its size, the gap in r²SCAN is typically 20 to 40% too narrow, by our tests, and can be under half the real one."]}, "run_times": {"this_property": ["Our DFT code, r²SCAN single point (12 atoms, 64 k-points): 11 s on 4 vCPUs (AMD EPYC).", "Our DFT code, HSE06 single point with band energies (12 atoms, 96 k-points, bands at 2 k-points): 52 min on 16 vCPUs (AMD EPYC).", "Our DFT code, r²SCAN single point with band energies (12 atoms, 135 k-points, bands at 4 k-points): 20 s on 4 vCPUs (Intel Xeon).", "Our DFT code, r²SCAN DFPT Γ-point phonons, permittivity and Born charges with their ground state (12 atoms, 160 k-points, further k-points of its own for the field's response): 89 s on 16 vCPUs (AMD EPYC).", "pydefect, finite-size charge corrections, 13 runs: 2 to 3 s each on 4 vCPUs, summing to 33 s.", "Our DFT code, HSE06 single point of the perfect supercell for the step to the valence-band top (72 atoms, 1 k-point): 50 s on 16 vCPUs (Intel Xeon).", "Our DFT code, HSE06 single point with band edges for the step to the valence-band top (12 atoms, 128 k-points): 50 s on 16 vCPUs (Intel Xeon).", "Its runs, timed or not, include those on the perfect crystal, and the semilocal search for the defect's structures."]}}